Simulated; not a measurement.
{"formula": "BaCr2O7", "space_group": "C2/c", "property": "surface energy and band edges", "of": {"face": "(0 0 1)", "termination": "O, with O (out of 4 O) at 0.26 Å, 3 O (out of 4 O) at 0.42 Å, 3 O at 0.72 Å, Cr (out of CrO) at 0.87 Å, Cr (out of CrO) at 1.07 Å, half a plane of Cr at 1.48 Å, O (out of CrO) at 1.88 Å, O (out of CrO) at 2.02 Å, O (out of 4 O) at 2.45 Å, 3 O (out of 4 O) at 2.71 Å and Ba at 3.49 Å beneath it as cut"}, "method": {"name": "r²SCAN on a slab", "program": "dft"}, "notes": ["The cut isn't flat, but goes round some atoms.", "The cut breaks 13.3 Ba–O (2.76 to 3.16 Å) bonds per nm², for the two new faces together.", "The slab is bare and stoichiometric. A learned potential (PET-OMat) chose its cut and starting positions, from which r²SCAN relaxed it, with its middle held.", "The remaining notes are on the crystal's structure and ground state.", "In a chromate or an alkali metal's vanadate, the gap in r²SCAN can be too wide, as four were by 15 to 23% in our tests."], "caution": "Some of these results are doubtful; see the notes after them.", "values": {"surface_energy_J_per_m2": null, "ionisation_energy_eV": null, "electron_affinity_eV": null}, "structure": {"cell": {"a": 16.26, "b": 16.597, "c": 9.522, "beta": 92.77}, "sites": [["Ba", "4e", 0, 0.0378, 0.25], ["Ba", "4e", 0, 0.4572, 0.25], ["Ba", "8f", 0.2055, 0.2557, 0.2148], ["Cr", "8f", 0.0635, 0.1908, 0.9395], ["Cr", "8f", 0.082, 0.3264, 0.5402], ["Cr", "8f", 0.1712, 0.0796, 0.5009], ["Cr", "8f", 0.1935, 0.4416, 0.9935], ["O", "8f", 0.0257, 0.2465, 0.6073], ["O", "8f", 0.0414, 0.4119, 0.5783], ["O", "8f", 0.0607, 0.1692, 0.1049], ["O", "8f", 0.0653, 0.1107, 0.8476], ["O", "8f", 0.0806, 0.3199, 0.37], ["O", "8f", 0.0961, 0.0227, 0.545], ["O", "8f", 0.1366, 0.1375, 0.3748], ["O", "8f", 0.1372, 0.4021, 0.1121], ["O", "8f", 0.1382, 0.4768, 0.8647], ["O", "8f", 0.1447, 0.245, 0.9197], ["O", "8f", 0.1742, 0.3179, 0.6052], ["O", "8f", 0.2087, 0.1291, 0.633], ["O", "8f", 0.2439, 0.1249, 0.0603], ["O", "8f", 0.2473, 0.0195, 0.4298]], "relaxed_in": "r²SCAN", "starting_structure": "a measured one from the Crystallography Open Database", "slab": {"atoms": 160, "thickness_A": 19.0, "surface_cell": {"a": 11.62, "b": 11.62, "gamma": 91.2}}}, "ground_state": {"method": "r²SCAN", "program": "dft", "energy_above_hull_meV_per_atom": 0, "magnetic_order": "none"}, "notes_on_the_results": {"notes": ["More than 3.5 Å below the face, neighbouring atoms move 1.1 Å against each other as the slab relaxes, so it may no longer be a piece of this crystal. So its figures are unreliable, and none is given as a value."], "on_the_method": {"known_error": "None applies, since it gives no value."}}, "run_times": {"this_property": ["The learned potential PET-OMat, first guess at the structure, which DFT may not use (80 atoms): 13 s on 4 vCPUs (Intel Xeon).", "The learned potential PET-OMat, screening and relaxations of candidate slabs, 6 runs: from 8 s (at most 128 atoms) to 18 min (at most 200 atoms, 9 faces) on 16 vCPUs, summing to 36 min.", "r²SCAN relaxation in a fixed cell, 4 runs (cell with vacuum): from 81 s (160 atoms, 2 k-points, 7 steps) to 7.9 min (160 atoms, 4 k-points, 12 steps) on 16 vCPUs, summing to 15 min.", "r²SCAN single point, 9 runs: from 17 s (80 atoms, 12 k-points) to 7.0 min (240 atoms, 6 k-points, cell with vacuum) on 16 vCPUs (Intel Xeon), summing to 20 min.", "r²SCAN single point with band energies, 2 runs: 8 s (80 atoms, 8 k-points, bands at 1 k-point) and 14 min (240 atoms, 6 k-points, bands at 14 k-points, cell with vacuum) on 16 vCPUs.", "HSE06 single point with band energies (80 atoms, 4 k-points, bands at 3 k-points): 82 s on 32 vCPUs (Intel Xeon).", "HSE06 single point (160 atoms, 2 k-points, cell with vacuum): 8.1 min on 16 vCPUs (Intel Xeon).", "Together these used 26 vCPU-hours.", "These runs were for 3 cuts of its faces together."]}}